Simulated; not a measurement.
{"material": "HfO2 with La on 3.12% of the cation sites and V on 3.12% of the cation sites, stress-free", "wanted": "its permittivity, stiffness and piezoelectric constants", "series": ["HfO2 with 1 La on cation sites and 1 X on cation sites, in a cell of 32 formula units, stress-free: the element X changes", "Fluorite oxides with 1 La on cation sites and 1 V on cation sites, in a cell of 32 formula units, stress-free: the host changes", "HfO2 with 1 X on cation sites and 1 V on cation sites, in a cell of 32 formula units, stress-free: the element X changes", "HfO2 with n La on cation sites and n V on cation sites, in a cell of 32 formula units, stress-free: the number n changes"], "method": "Plane-wave PAW DFT in our DFT code, at 0 K, in a neutral periodic cell of 32 formula units, Hf30LaVO64, with a smooth cutoff centred at 570 eV (510 in HSE06). Structures were searched with the learned potential PET-MAD, and relaxed on the forces of r²SCAN+rVV10. The cations are in one fixed quasi-random arrangement. The search for the tetragonal phase leans against forms in which Hf and Zr lose their eighth bond, so such a form can lie lower. The cell's edges are relaxed and its angles held, but for the monoclinic one. Values in r²SCAN, PBEsol, LDA and HSE06 are each relaxed again in that functional, on its own lattice. Gaps are between the last filled and the first empty level on four k-points that include Γ, after a search for lower electronic states. Optical permittivities and Born charges are by perturbation theory, on k-points that our DFT code refines. The ions' harmonic response, the stiffness and the Berry phases are by finite differences on the k-point (¼, ¼, ¼), and in HSE06 on those four points.", "definitions": "Permittivities are relative and at fixed strain, stiffnesses are at fixed field, and piezoelectric constants are the proper ones. All are those of one domain, with no part from moving walls, hopping defects or a change of phase. Axes 1, 2 and 3 are x, y and z, which lie along or near each cell's a, b and c. In the polar phase a is the long axis, and c points along the polarisation as counted from the fluorite structure. The tetragonal phase has a cell like the fluorite's, and its fourfold axis is that of its largest shift, which is usually a. d33f is along c, with the plane across it clamped. A mean is a third of the trace. The effective polar frequency is that at which one vibration with all the Born charges' strength would give the ions' part of the permittivity. The shifts are means along axis 3, for a field or a strain along it, and linearity is tested only there. Coordinations are Hoppe's effective ones.", "known_errors": ["Mean errors of r²SCAN+rVV10 against measurements at room temperature, with marks that were set beforehand: monoclinic and polar fluorites' static permittivity, 17% on 4 values (mark 25%); bulk yttria-stabilised zirconia's static permittivity, 21% on 4 values (mark 20%) and 44% on 1 change with doping, which misses; doped tetragonal and cubic films' static permittivity, 41% on 6 values (mark 25%), which misses; yttria-stabilised zirconia's optical permittivity, 9% on 1 value (mark 10%).", "For HfO2 and its alloys alone, the sizes were off by these amounts: static permittivity −31 to +145% (8 values).", "For ZrO2 and its alloys alone, the sizes were off by these amounts: static permittivity −11 to +27% (6 values); optical permittivity +9% (1 value).", "Laboratories differ by up to about half on these permittivities. Stiffnesses, piezoelectric constants, strained films and uncompensated vacancies weren't checked against measurements.", "Against denser k-meshes, in one or two doped cells, the semilocal permittivities, stiffnesses and e33 moved by 0.2% at most, and the shears' e by under 2%, but the one k-point splits tetragonal HfO2's two equal principal values by up to 6%.", "In 16 polar cells VASP, along our DFT code's patterns of shifts, differed on average by 2.9% in the ions' part of ε33, 3.7% in e33 and 0.6% in C33.", "In 3 doped hafnias, the standard deviation between two or three quasi-random arrangements was 0 to 2% in the monoclinic phase's mean static permittivity, 1 to 5% in the polar one's, 18 to 39% in the tetragonal one's and 7 to 43% in e33.", "In 5 doped zirconias, the standard deviation between two or three quasi-random arrangements was 0 to 1% in the monoclinic phase's mean static permittivity, 1 to 10% in the polar one's, 2 to 7% in the tetragonal one's and 3 to 32% in e33."], "doubts": ["Some of these results are doubtful; see the notes after them."], "phases": {"polar orthorhombic (Pca2₁)": {"mean_static_permittivity": {"r²SCAN+rVV10": 24.4, "r²SCAN": 24.9, "PBEsol": 26.3, "LDA": 26.1, "HSE06": 24.0}, "static_permittivity_11_22_33": {"r²SCAN+rVV10": [21.5, 26.3, 25.3], "r²SCAN": [21.1, 27.8, 25.9], "PBEsol": [23.7, 28.5, 26.8], "LDA": [23.7, 28.1, 26.4], "HSE06": [20.0, 26.8, 25.3]}, "mean_optical_permittivity": {"r²SCAN+rVV10": 4.85, "r²SCAN": 4.8, "PBEsol": 5.28, "LDA": 5.34, "HSE06": 4.47}, "e33_C_per_m2": {"r²SCAN+rVV10": -1.78, "r²SCAN": -1.64, "PBEsol": -1.73, "LDA": -2.38, "HSE06": -1.61}, "e31_C_per_m2": {"r²SCAN+rVV10": -2.61, "r²SCAN": -2.76, "PBEsol": -2.66, "LDA": -3.06, "HSE06": -2.69}, "e32_C_per_m2": {"r²SCAN+rVV10": -1.8, "r²SCAN": -1.69, "PBEsol": -1.81, "LDA": -2.31, "HSE06": -1.57}, "e15_C_per_m2": {"r²SCAN+rVV10": -0.43, "r²SCAN": -0.56, "PBEsol": -0.42, "LDA": -0.43, "HSE06": -0.62}, "e24_C_per_m2": {"r²SCAN+rVV10": 0.63, "r²SCAN": 0.59, "PBEsol": 0.67, "LDA": 0.57, "HSE06": 0.5}, "d33_pm_per_V": {"r²SCAN+rVV10": -2.5, "r²SCAN": -2.1, "PBEsol": -2.3, "LDA": -4.3, "HSE06": -2.2}, "d31_pm_per_V": {"r²SCAN+rVV10": -7.0, "r²SCAN": -8.6, "PBEsol": -7.6, "LDA": -9.6, "HSE06": -8.9}, "d32_pm_per_V": {"r²SCAN+rVV10": -1.8, "r²SCAN": -1.3, "PBEsol": -1.9, "LDA": -2.9, "HSE06": -0.9}, "d15_pm_per_V": {"r²SCAN+rVV10": -5.2, "r²SCAN": -8.2, "PBEsol": -5.4, "LDA": -6.3, "HSE06": -10.2}, "d24_pm_per_V": {"r²SCAN+rVV10": 7.3, "r²SCAN": 7.0, "PBEsol": 8.5, "LDA": 5.7, "HSE06": 5.7}, "d33f_pm_per_V": {"r²SCAN+rVV10": -4.71, "r²SCAN": -4.34, "PBEsol": -4.76, "LDA": -7.07, "HSE06": -4.23}, "C11_C22_C33_GPa": {"r²SCAN+rVV10": [314, 387, 377], "r²SCAN": [285, 386, 378], "PBEsol": [299, 368, 361], "LDA": [306, 370, 355], "HSE06": [274, 391, 381]}, "C23_C13_C12_GPa": {"r²SCAN+rVV10": [126, 90, 120], "r²SCAN": [126, 81, 111], "PBEsol": [122, 91, 116], "LDA": [111, 79, 109], "HSE06": [126, 74, 109]}, "C44_C55_C66_GPa": {"r²SCAN+rVV10": [89, 81, 122], "r²SCAN": [87, 69, 114], "PBEsol": [82, 75, 114], "LDA": [87, 79, 127], "HSE06": [87, 62, 111]}, "Hill_bulk_and_shear_moduli_GPa": {"r²SCAN+rVV10": [193, 106], "r²SCAN": [184, 100], "PBEsol": [186, 99], "LDA": [175, 104], "HSE06": [181, 97]}, "gap_eV": {"r²SCAN+rVV10": 1.86, "r²SCAN": 1.99, "PBEsol": 1.61, "LDA": 1.5, "HSE06": 3.4}, "lattice_constants_A": {"r²SCAN+rVV10": [5.264, 5.032, 5.062], "r²SCAN": [5.289, 5.044, 5.078], "PBEsol": [5.259, 5.031, 5.06], "LDA": [5.202, 4.99, 5.014], "HSE06": [5.293, 5.047, 5.081]}, "what_explains_them_in_r²SCAN+rVV10": {"volume_per_cation_site_A3": 33.52, "density_g_per_cm3": 10.168, "by_element": {"La": {"coordination": 6.8, "bond_A": 2.359, "bader_charge_e": 2.14, "mean_born_charge_e": 4.36, "shift_against_O_pm_per_MV_per_cm": 1.1, "shift_against_O_pm_per_percent_of_strain": -2.47}, "Hf": {"coordination": 6.6, "bond_A": 2.128, "bader_charge_e": 2.73, "mean_born_charge_e": 5.23, "shift_against_O_pm_per_MV_per_cm": 0.82, "shift_against_O_pm_per_percent_of_strain": -1.2}, "V": {"coordination": 4.8, "bond_A": 1.855, "bader_charge_e": 2.36, "mean_born_charge_e": 5.61, "shift_against_O_pm_per_MV_per_cm": 0.84, "shift_against_O_pm_per_percent_of_strain": -1.42}, "O": {"coordination": 3.3, "bond_A": 2.116, "bader_charge_e": -1.35, "mean_born_charge_e": -2.61}}, "largest_shear_stress_that_the_held_shape_leaves_GPa": 0.4, "anions'_mean_polar_shift_A": 0.265, "effective_polar_frequency_per_cm": 286, "ions'_part_of_the_permittivity_33": {"linear": 20.5, "between fields of ±1 MV/cm": 20.5}, "with_the_ions_clamped": {"e33_C_per_m2": 0.62, "C33_GPa": 448}, "ions'_part_of_e33_C_per_m2": {"linear": -2.4, "between strains of ±0.5%": -2.4}}}, "tetragonal (P4₂/nmc)": {"mean_static_permittivity": {"r²SCAN+rVV10": 35.1, "r²SCAN": 34.2, "PBEsol": 36.0, "LDA": 35.4, "HSE06": 31.9}, "static_permittivity's_principal_values": {"r²SCAN+rVV10": [19.5, 35.4, 50.6], "r²SCAN": [19.3, 36.2, 47.2], "PBEsol": [20.5, 35.6, 51.8], "LDA": [20.4, 35.3, 50.6], "HSE06": [19.1, 35.1, 41.5]}, "mean_optical_permittivity": {"r²SCAN+rVV10": 4.78, "r²SCAN": 4.75, "PBEsol": 5.19, "LDA": 5.24, "HSE06": 4.44}, "Hill_bulk_and_shear_moduli_GPa": {"r²SCAN+rVV10": [201, 43]}, "gap_eV": {"r²SCAN+rVV10": 2.7, "r²SCAN": 2.66, "PBEsol": 2.34, "LDA": 2.37, "HSE06": 4.04}, "lattice_constants_A": {"r²SCAN+rVV10": [5.216, 5.077, 5.069], "r²SCAN": [5.24, 5.09, 5.08], "PBEsol": [5.21, 5.077, 5.067], "LDA": [5.149, 5.033, 5.027], "HSE06": [5.236, 5.094, 5.081]}, "share_of_Hf_and_Zr_with_eight_bonds_of_those_that_vacancies_allow": {"r²SCAN+rVV10": 0.47, "r²SCAN": 0.43, "PBEsol": 0.47, "LDA": 0.5, "HSE06": 0.37}, "what_explains_them_in_r²SCAN+rVV10": {"volume_per_cation_site_A3": 33.56, "density_g_per_cm3": 10.157, "by_element": {"La": {"coordination": 7.8, "bond_A": 2.411, "bader_charge_e": 2.15, "mean_born_charge_e": 4.26, "shift_against_O_pm_per_MV_per_cm": 5.18}, "Hf": {"coordination": 6.5, "bond_A": 2.129, "bader_charge_e": 2.74, "mean_born_charge_e": 5.26, "shift_against_O_pm_per_MV_per_cm": 3.06}, "V": {"coordination": 3.9, "bond_A": 1.73, "bader_charge_e": 2.31, "mean_born_charge_e": 4.74, "shift_against_O_pm_per_MV_per_cm": -0.7}, "O": {"coordination": 3.1, "bond_A": 2.109, "bader_charge_e": -1.35, "mean_born_charge_e": -2.61}}, "largest_shear_stress_that_the_held_shape_leaves_GPa": 0.9, "anions'_mean_tetragonal_shift_along_a_b_c_A": [0.29, 0.06, 0.01], "effective_polar_frequency_per_cm": 228, "ions'_part_of_the_permittivity_33": {"linear": 38.6, "between fields of ±1 MV/cm": 69.8}}}, "monoclinic (P2₁/c)": {"mean_static_permittivity": {"r²SCAN+rVV10": 19.7, "r²SCAN": 20.0, "PBEsol": 20.5, "LDA": 19.2, "HSE06": 19.3}, "static_permittivity's_principal_values": {"r²SCAN+rVV10": [15.4, 21.1, 22.7], "r²SCAN": [15.8, 20.8, 23.4], "PBEsol": [16.2, 21.6, 23.6], "LDA": [15.3, 20.2, 22.1], "HSE06": [15.4, 19.7, 22.7]}, "mean_optical_permittivity": {"r²SCAN+rVV10": 4.76, "r²SCAN": 4.67, "PBEsol": 5.15, "LDA": 5.19, "HSE06": 4.34}, "Hill_bulk_and_shear_moduli_GPa": {"r²SCAN+rVV10": [162, 91]}, "gap_eV": {"r²SCAN+rVV10": 1.8, "r²SCAN": 1.91, "PBEsol": 1.55, "LDA": 1.56, "HSE06": 3.29}, "lattice_constants_A": {"r²SCAN+rVV10": [5.257, 5.099, 5.194], "r²SCAN": [5.331, 5.131, 5.177], "PBEsol": [5.272, 5.106, 5.187], "LDA": [5.208, 5.057, 5.152], "HSE06": [5.343, 5.143, 5.166]}, "what_explains_them_in_r²SCAN+rVV10": {"angles_deg": [90.0, 90.0, 99.0], "volume_per_cation_site_A3": 34.39, "density_g_per_cm3": 9.912, "by_element": {"La": {"coordination": 6.7, "bond_A": 2.344, "bader_charge_e": 2.13, "mean_born_charge_e": 4.32, "shift_against_O_pm_per_MV_per_cm": 0.57}, "Hf": {"coordination": 6.7, "bond_A": 2.127, "bader_charge_e": 2.72, "mean_born_charge_e": 5.17, "shift_against_O_pm_per_MV_per_cm": 0.56}, "V": {"coordination": 4.2, "bond_A": 1.852, "bader_charge_e": 2.34, "mean_born_charge_e": 5.39, "shift_against_O_pm_per_MV_per_cm": 1.58}, "O": {"coordination": 3.3, "bond_A": 2.118, "bader_charge_e": -1.35, "mean_born_charge_e": -2.58}}, "largest_shear_stress_that_the_held_shape_leaves_GPa": 0.9, "effective_polar_frequency_per_cm": 323, "ions'_part_of_the_permittivity_33": {"linear": 16.3, "between fields of ±1 MV/cm": 16.4}}}}, "changes": {"from": "HfO2, stress-free", "the polar phase's mean static permittivity": {"r²SCAN+rVV10": 3.5, "r²SCAN": 3.3, "PBEsol": 4.0, "LDA": 5.0, "HSE06": 3.2, "methods_agree_on_the_sign": "yes"}, "the polar phase's e33, in C/m²": {"r²SCAN+rVV10": -0.38, "r²SCAN": -0.37, "PBEsol": -0.39, "LDA": -0.91, "HSE06": -0.31, "methods_agree_on_the_sign": "yes"}, "the polar phase's d33 with its plane clamped, in pm/V": {"r²SCAN+rVV10": -1.29, "r²SCAN": -1.24, "PBEsol": -1.34, "LDA": -3.43, "HSE06": -1.12, "methods_agree_on_the_sign": "yes"}, "the tetragonal phase's mean static permittivity": {"r²SCAN+rVV10": -44.5, "r²SCAN": -87.9, "PBEsol": -49.4, "LDA": -20.8, "HSE06": -49.4, "methods_agree_on_the_sign": "yes"}, "the monoclinic phase's mean static permittivity": {"r²SCAN+rVV10": 2.4, "r²SCAN": 2.4, "PBEsol": 2.3, "LDA": 1.7, "HSE06": 2.3, "methods_agree_on_the_sign": "yes"}}, "r²SCAN+rVV10_structure_of_the_polar_phase": {"cell_A": [[10.528, 0.0, 0.0], [0.0, 10.064, 0.0], [0.0, 0.0, 10.124]], "fractional_positions": {"La": "0.9909 0.9977 0.9984", "Hf": "0.9828 0.9908 0.4988; 0.0166 0.7548 0.7460; 0.0146 0.7574 0.2492; 0.9808 0.4911 0.9969; 0.9878 0.4892 0.4986; 0.0165 0.2573 0.7438; 0.0158 0.2622 0.2535; 0.7634 0.9871 0.7472; 0.7636 0.9953 0.2521; 0.7360 0.7592 0.0082; 0.7337 0.7608 0.4978; 0.7665 0.4912 0.2499; 0.7252 0.2609 0.0005; 0.7359 0.2600 0.5056; 0.4846 0.9904 0.0002; 0.4844 0.9944 0.5013; 0.5093 0.7557 0.7459; 0.5160 0.7588 0.2496; 0.4814 0.4893 0.0041; 0.4836 0.4948 0.5005; 0.5137 0.2553 0.7549; 0.5164 0.2588 0.2555; 0.2646 0.9878 0.7524; 0.2673 0.9908 0.2502; 0.2353 0.7533 0.9987; 0.2325 0.7589 0.4973; 0.2664 0.4887 0.7490; 0.2657 0.4913 0.2521; 0.2323 0.2616 0.0044; 0.2373 0.2553 0.4989", "V": "0.7791 0.4996 0.7385", "O": "0.8578 0.8399 0.8654; 0.8837 0.8520 0.6216; 0.8658 0.8571 0.3764; 0.8708 0.8439 0.1330; 0.9337 0.5804 0.8063; 0.8163 0.5868 0.5808; 0.9318 0.5909 0.3252; 0.8148 0.5871 0.0695; 0.8453 0.3688 0.8633; 0.8904 0.3555 0.6199; 0.8649 0.3567 0.3745; 0.8828 0.3561 0.1213; 0.9213 0.0957 0.7974; 0.8124 0.0852 0.5626; 0.9344 0.0902 0.3176; 0.8023 0.0977 0.0808; 0.6141 0.8747 0.8743; 0.6320 0.8926 0.6239; 0.6150 0.8929 0.3765; 0.6318 0.8955 0.1259; 0.6909 0.6206 0.8096; 0.5685 0.6599 0.5697; 0.6841 0.6591 0.3217; 0.5689 0.6571 0.0709; 0.5949 0.3750 0.8911; 0.6526 0.3970 0.6466; 0.6176 0.3957 0.3864; 0.6309 0.3944 0.1343; 0.6751 0.1465 0.8289; 0.5682 0.1629 0.5740; 0.6800 0.1612 0.3273; 0.5594 0.1589 0.0781; 0.3667 0.8516 0.8745; 0.3839 0.8552 0.6251; 0.3659 0.8556 0.3757; 0.3887 0.8558 0.1247; 0.4355 0.5890 0.8232; 0.3179 0.5932 0.5727; 0.4336 0.5909 0.3226; 0.3168 0.5902 0.0747; 0.3562 0.3556 0.8739; 0.3918 0.3579 0.6252; 0.3669 0.3567 0.3769; 0.3809 0.3534 0.1278; 0.4295 0.0875 0.8226; 0.3185 0.0905 0.5747; 0.4323 0.0909 0.3252; 0.3133 0.0864 0.0694; 0.1261 0.8787 0.8640; 0.1331 0.8935 0.6212; 0.1142 0.8939 0.3743; 0.1458 0.8786 0.1327; 0.1796 0.6474 0.8231; 0.0669 0.6575 0.5692; 0.1809 0.6571 0.3226; 0.0595 0.6618 0.0642; 0.1080 0.3866 0.8759; 0.1397 0.3912 0.6247; 0.1178 0.3941 0.3775; 0.1320 0.4086 0.1266; 0.1741 0.1490 0.8296; 0.0686 0.1596 0.5674; 0.1847 0.1594 0.3230; 0.0732 0.1801 0.0840"}}, "notes_on_the_results": {"doubts": ["In every method the tetragonal cell has distorted with the cell's own period, and only 37 to 50% of the Hf and Zr that could have eight bonds keep them. That can halve its permittivity.", "The tetragonal phase's ions don't respond linearly to fields of ±1 MV/cm in r²SCAN+rVV10, so its linear values may hold only for much smaller ones."]}, "run_times": ["one phase's search with PET-MAD, and its r²SCAN+rVV10 relaxations in our DFT code, 6 runs (96 atoms): 252 to 1,193 s each on 8 vCPUs (AMD EPYC, Intel Xeon).", "r²SCAN+rVV10 relaxations and responses to fields and strains, for 3 phases, in our DFT code (96 atoms): 6,092 s on 16 vCPUs (Intel Xeon).", "the phases relaxed again in r²SCAN, in our DFT code, with steps from PET-MAD (96 atoms): 422 s on 8 vCPUs (Intel Xeon).", "r²SCAN relaxations and responses to fields and strains, for 3 phases, in our DFT code (96 atoms): 3,822 s on 16 vCPUs (Intel Xeon).", "the phases relaxed again in PBEsol, in our DFT code, with steps from PET-MAD (96 atoms): 149 s on 8 vCPUs (AMD EPYC).", "PBEsol relaxations and responses to fields and strains, for 3 phases, in our DFT code (96 atoms): 1,308 s on 16 vCPUs (AMD EPYC).", "the phases relaxed again in LDA, in our DFT code, with steps from PET-MAD (96 atoms): 181 s on 8 vCPUs (AMD EPYC).", "LDA relaxations and responses to fields and strains, for 3 phases, in our DFT code (96 atoms): 2,151 s on 16 vCPUs (Intel Xeon).", "HSE06 relaxations and responses to fields and strains, for 3 phases, in our DFT code (96 atoms): 580 s on one H100."]}